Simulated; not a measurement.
{"formula": "La2Rh3Ir2B4", "space_group": "Fmmm", "property": "optical response and colour of a metal", "method": {"name": "r²SCAN", "program": "dft", "known_error": "In our tests on 21 metals, its reflectance near 633 nm missed the measured one by 4 percentage points in the median, but by 19 to 28 in copper, TiN and AuAl₂, and in an earlier test by 38 in VN."}, "notes": ["The spectrum is that of independent particles, without local fields or spin–orbit coupling. The free electrons' damping isn't calculated, but taken as 0.1 eV. The transitions between bands are smeared by 0.1 eV, and their lifetimes, which would smooth peaks and dips, are left out.", "A reflectance is a flat surface's at normal incidence, and the colour is that of its mirror reflection in daylight. They and ε are means over polarisations. The film is free-standing and has that mean ε, and the sunlight is AM1.5G. The sphere is far smaller than the wavelength, and a value for a range is a mean over photon energy.", "r²SCAN misplaces the f levels of La, so the transitions from or to them are unreliable.", "The lowest plasmon is taken as the first energy at which ε₁ rises through zero with an ε₂ under 2, or under 5 if that zero is sharp. The strongest peak of energy loss can lie far higher. Over 8 eV ε₁ often grazes zero, so the plasmon can be many eV wide, and another zero could have counted. Its energy hasn't been tested against measurement."], "structure": {"cell": {"a": 5.553, "b": 10.039, "c": 11.329}, "sites": [["La", "8i", 0, 0, 0.3571], ["Rh", "4a", 0, 0, 0], ["Rh", "8f", 0.25, 0.25, 0.25], ["Ir", "8e", 0.25, 0.25, 0], ["B", "16m", 0, 0.1632, 0.1287]], "relaxed_in": "r²SCAN", "starting_structure": "a calculated one from the Open Quantum Materials Database"}, "values": {"unscreened_plasma_energy_of_free_electrons_eV": 2.63, "least_unscreened_plasma_energy_over_polarisations_eV": 1.88, "polarisation_of_plasmon_and_onset": "along b", "lowest_plasmon_eV": 13.17, "interband_onset_eV": null, "reflectance_percent": {"450 nm": 45, "550 nm": 49, "633 nm": 50, "650 nm": 52}, "permittivity_at_633_nm": {"ε1": 4.4, "ε2": 19}, "interband_ε2": {"0.5 eV": 25, "0.75 eV": 25, "1 eV": 29, "1.25 eV": 25, "1.5 eV": 27, "2 eV": 18, "3 eV": 13, "5 eV": 9.8}, "colour_CIELAB": {"L*": 75, "a*": 0, "b*": 4, "C*": 4}, "sunlight_absorbed_by_an_opaque_piece_percent": 48, "daylight_through_a_10_nm_film_percent": 25, "width_of_hyperbolic_range_eV": 0.0, "absorption_of_a_small_sphere_in_water_um2_per_um3": {"400 to 700 nm": 14, "700 to 1350 nm": 4.0}, "mean_interband_ε2_from_800_to_2500_nm": 26}, "ground_state": {"method": "r²SCAN", "program": "dft", "energy_above_hull_meV_per_atom": 31, "magnetic_order": "none"}, "notes_on_the_results": {"notes": ["The free electrons' plasma energy is 2.63 eV (1.9 along a, 3.7 along b and 1.9 along c). The plasmon is given for light polarised along b, where the crystal conducts best. That polarisation's ε₁ first rises through zero at 0.52 eV, but with an ε₂ of 53 that is too damped to count as a plasmon. The lowest zero that is sharp, or has little loss, is the plasmon at 13.17 eV.", "Up to 8 eV, the mean ε₂ of the transitions between bands has a local peak of 30 at 1.0 eV. For light polarised along b, the ε₂ of the transitions between bands is already over 1 at 0.3 eV, the lowest energy that is looked at, so no onset is given. A clear window, in which it stays under 1 just above the plasmon, is looked for only where the plasmon lies under 5 eV.", "At 633 nm, by axis, ε is 5.9 + 18i along a, −1.3 + 13i along b and 8.6 + 25i along c. Depending on the polarisation, it reflects 47% along a, 49% along b and 53% along c, a contrast of 6 points.", "The absorption of a small sphere of it in water has no strong, clear peak between 0.5 and 5 eV, but rises to 41 μm² per μm³ by 5 eV. The sphere's plasmon needs ε₁ near −3.5 and a small ε₂.", "From 6.16 eV to 7.00 eV, ε₁ is negative for one polarisation and positive for another, and that is the widest of several such stretches. But to count as hyperbolic it has to be larger in size than ε₂ in both, and no such range is 0.05 eV wide. Within that stretch it comes nearest at 6.62 eV, where ε is 0.06 + 7.6i along a, 1.4 + 8.7i along b and −1.5 + 9.1i along c.", "The remaining notes are on the crystal's structure and ground state.", "Another structure of this formula, one from OQMD in space group Fmmm too but with its atoms arranged differently, lies 29 meV per atom below the crystal."]}, "run_times": {"this_property": ["r²SCAN single point with independent-particle optics (11 atoms, 8×8×8 k-mesh, 159 bands, k·p interpolation between the k-points): 2.3 min on 4 vCPUs (AMD EPYC)."]}}